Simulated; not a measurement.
{"step": "RhCl(PF3)2* + AlH3* → Rh(PF3)2* + AlH3Cl*", "face": "RhAl(110)", "about": "Part of a network of reactions for the thermal atomic layer deposition of RhAl on itself. The slab was cut from the crystal at rev-vdW-DF2's lattice (a = 2.990 Å), and is 6.4 Å thick, with its lowest 50% of atoms held and Al and Rh outermost. In rev-vdW-DF2 it had the lowest surface energy of 8 endings of 5 low-index faces that aren't polar, each in its smallest cell, at chemical potentials midway between those of the film's equilibria with its two neighbouring solids. In rev-vdW-DF2's tests of this slab with Cl, CO and an adatom, a finer k-mesh than the energies' moved an energy of adsorption by up to 0.04 eV (2.3%), a wider cell (where the site was the same) by 0.009 eV (0.5%), and more held layers by 0.06 eV (3.7%), where the percentages are of those energies' mean size.", "method": "Plane-wave PAW DFT in our DFT code. rev-vdW-DF2 made the structures and vibrations, from starts that learned potentials proposed, and r²SCAN+rVV10, optB88-vdW and RPBE are single points on those structures. optB88-vdW is close kin to rev-vdW-DF2, so their agreement shows little, and RPBE has no dispersion, so it binds large fragments too weakly. A star marks what is adsorbed. Each fragment is alone in its cell on a clean face, where a film that grows is crowded and rough. Energies are electronic, with no zero-point energy unless they say so. The slab is Al56Rh56, with its lowest 56 atoms held, in a cell of 1.77 nm² by 25 Å, with a dipole correction. Its k-mesh is 2×2 shifted for structures and 2×2 shifted for energies, which are extrapolated from a Gaussian smearing of 0.2 eV. Each energy had a search for lower electronic states. rev-vdW-DF2's also tested for a magnet, and the other methods have spin only where it found one. Reactants and products are each at their lowest found, and apart, from runs that aren't among those timed here. For a metal complex that any cycle doses, a whole silane, H2, O2, O3 and N2O, that is only among the forms in which it lands from the gas.", "search": "The learned potential PET-MAD began 36 scans and 80 guesses with the bonds half made, and refined the lowest.", "known_errors": ["Against 9 binding energies of H, O and small molecules on Ru, Rh and Ir, derived from measurements, the mean absolute error was 0.33 eV (29% of the mean size) in rev-vdW-DF2, 0.49 (43%) in r²SCAN+rVV10, 0.33 (29%) in optB88-vdW and 0.29 (25%) in RPBE. In rev-vdW-DF2, all of them were too strong. RPBE's error is mostly that of NH₃ and two alkanes, which it binds too weakly or not at all. In rev-vdW-DF2, 7 differences between them of over 0.2 eV (0.61 on average) were 25% off, and 100% had the right sign. So rev-vdW-DF2 missed our pass mark (0.2 eV and 25%, with differences under 50% off and 85% right in sign). Trends between faces are barely tested. No measured case had a halogen, a precursor or a large ligand, or was on Mo or a compound.", "In all 26 whole reactions that were checked against tabulated enthalpies (of metal halides, carbonyls and RuO₄), all four methods put the way from the gaseous precursor to the film too far uphill, by a mean 1.6 to 1.9 eV a molecule (47% to 57% of the mean size). Their spread doesn't show this error, and how it's shared among the steps is unknown.", "A random 162 steps were searched again on PET-MAD alone, about three times as hard and from another seed. In rev-vdW-DF2 its top was over 0.1 eV lower (about 14% of a typical barrier) in 24, and that much higher in 11. Only 10 of the lower ones were converged saddles that lead to the products, and those were at most 0.5 eV lower.", "As a test of the program alone, VASP made r²SCAN+rVV10 single points on the same structures for 1099 steps of smaller fragments without spin. Its barriers differed from our DFT code's by a mean 0.004 eV (0.6% of their mean size), and by at most 0.03."], "outcome": "Its barrier is unknown, which doesn't show that the step is slow. The search with the potential found no path from these reactants to these products.", "reaction_energy_eV": {"rev-vdW-DF2": -1.07, "r²SCAN+rVV10": -1.06, "optB88-vdW": -1.14, "RPBE": -1.18, "range": "0.12 eV, 11% of their mean size (0.08 eV without RPBE)", "signs": "agree"}, "notes": ["Whatever has over nine atoms other than H is in a wider cell than the rest. Each energy is taken against its own cell's clean slab."], "run_times": ["a search for a fragment's poses with the learned potential PET-MAD (122 atoms): 1,230 s on 16 vCPUs (AMD EPYC).", "a search for a step's saddles with the learned potential PET-MAD (126 atoms): 3,901 s on 16 vCPUs (Intel Xeon)."]}